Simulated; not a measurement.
{"formula": "Ba2SrTe2", "space_group": "P4/mbm", "property": "plasma frequency and Fermi velocity", "method": {"name": "r²SCAN+rVV10", "program": "The DFT code and BoltzTraP2 26.3.1", "known_error": "In our tests on 28 metals, its plasma frequencies missed the measured ones by 13% in the median and were mostly too high, most of all in the magnets Fe and FeSn, at 1.7 and 2.6 times the measured."}, "notes": ["BoltzTraP2 interpolated the bands from 150 irreducible k-points. The sums over the Fermi surface are at 300 K, without spin–orbit coupling. The plasma frequency is Drude's, unscreened. All electrons are taken to have one mean free path λ, which isn't calculated. Correlations that make electrons heavier are left out."], "caution": "Some of these results are doubtful; see the notes after them.", "values": {"plasma_frequency_eV": 0.79, "rms_fermi_velocity_1e5_m_per_s": 2.28, "resistivity_times_mean_free_path_1e-16_ohm_m2": 186, "lowest_plasma_frequency_eV": 0.77, "highest_plasma_frequency_eV": 0.8, "resistivity_times_mean_free_path_along_best_axis_1e-16_ohm_m2": 180, "resistivity_times_mean_free_path_along_worst_axis_1e-16_ohm_m2": 201}, "structure": {"cell": {"a": 9.113, "c": 4.797}, "sites": [["Ba", "4g", 0.1507, 0.6507, 0], ["Sr", "2b", 0, 0, 0.5], ["Te", "4h", 0.3444, 0.8444, 0.5]], "relaxed_in": "r²SCAN+rVV10", "starting_structure": "a calculated one from the Alexandria database"}, "ground_state": {"method": "r²SCAN+rVV10", "program": "dft", "energy_above_hull_meV_per_atom": 47, "magnetic_order": "none"}, "notes_on_the_results": {"notes": ["The plasma frequency is 0.80 eV in the ab plane and 0.77 along c, with a root mean square of 0.79. On their own k-mesh, these sums have 0.18 states per eV and atom at the Fermi level.", "The resistivity times λ is 180 × 10⁻¹⁶ Ω m² in the ab plane and 201 along c, with a harmonic mean of 186.", "In this method it has few carriers, whose number rests on a slight overlap of the bands, so these figures are only rough."]}, "run_times": {"this_property": ["r²SCAN+rVV10 single point with band energies, 5 runs (10 atoms, 108 k-points): from 7 s (bands at 30 k-points) to 25 s (bands at 320 k-points) on 16 vCPUs (AMD EPYC), summing to 87 s.", "BoltzTraP2, band interpolation and Boltzmann transport, 3 runs (10 atoms, 4 bands): from 3 s (30 irreducible k-points) to 3 s (150 irreducible k-points) on 4 vCPUs (AMD EPYC), summing to 9 s.", "Together these used 24 vCPU-minutes."]}}